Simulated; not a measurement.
{"formula": "Pd2GaTe", "space_group": "P2_1/c", "property": "electric field gradients and quadrupole couplings", "method": {"name": "r²SCAN", "program": "our DFT code", "known_error": "In our tests on 74 crystals, 83 quadrupole couplings of various elements lay typically 10% from the measured ones, and within 25% four times in five, though small ones can be far off."}, "notes": ["The gradients are for atoms at rest. Vzz is the tensor's principal value of largest size. A coupling is the size of eQVzz/h, for the isotope's tabulated quadrupole moment Q (Stone, IAEA, INDC(NDS)-0833, 2021). A site's number counts its element's sites in the structure's order.", "Spin–orbit coupling is left out, which can move the gradients at and beside Te. In our tests it moved some heavy elements' by next to nothing, and Bi's in Bi₂Se₃ by over half."], "caution": "Some of these results are doubtful; see the notes after them.", "values": {"sites": {"Pd1": {"Vzz_1e21_V_per_m2": 1.93, "asymmetry": 0.55, "isotope": "105Pd", "quadrupole_coupling_size_MHz": 30.8, "highest_NQR_line_MHz": 8.76}, "Pd2": {"Vzz_1e21_V_per_m2": -2.58, "asymmetry": 0.43, "isotope": "105Pd", "quadrupole_coupling_size_MHz": 41.2, "highest_NQR_line_MHz": 12.0}, "Ga": {"Vzz_1e21_V_per_m2": -5.12, "asymmetry": 0.68, "Vzz_axis": "towards a neighbouring Pd", "isotope": "69Ga", "quadrupole_coupling_size_MHz": 21.2, "highest_NQR_line_MHz": 11.4}, "Te": {"Vzz_1e21_V_per_m2": 15.3, "asymmetry": 0.38}}}, "structure": {"cell": {"a": 7.788, "b": 6.671, "c": 5.942, "beta": 99.27}, "sites": [["Pd", "4e", 0.1057, 0.1937, 0.0131], ["Pd", "4e", 0.3065, 0.7, 0.5765], ["Ga", "4e", 0.1034, 0.5624, 0.8317], ["Te", "4e", 0.3551, 0.067, 0.7603]], "relaxed_in": "r²SCAN", "starting_structure": "a calculated one from the Alexandria database"}, "ground_state": {"method": "r²SCAN", "program": "our DFT code", "energy_above_hull_meV_per_atom": 32, "magnetic_order": "none"}, "notes_on_the_results": {"notes": ["By Löwdin's projections, Ga's p orbital along the axis of Vzz holds 0.76 electrons, and the two across it 0.65 each on average. These counts move charge from anions to cations, so they compare only between sites with like neighbours, and to about 0.03 electron. In our tests an imbalance of under 0.2 electron followed the gradient poorly.", "The gradient at Pd1 and Pd2 is what is left of large parts that cancel. In our repeats of gradients over 0.3 × 10²¹ V/m² that passed our other checks, our DFT code's and VASP's sizes differed by over a quarter at 3 of 36 sites of Pd and 12 of 55 of Pt.", "At Pd1, Pd2 and Te, a coarser mesh of k-points may change the gradient by up to a quarter, or by 0.04 × 10²¹ V/m² where it is small."]}, "run_times": {"this_property": ["Our DFT code, r²SCAN single point with electric field gradients, 2 runs (16 atoms): 37 s (300 k-points) and 64 s (640 k-points) on 16 vCPUs (Intel Xeon).", "Our DFT code, r²SCAN single point (16 atoms, 300 k-points): 60 s on 16 vCPUs (Intel Xeon).", "Together these used 43 vCPU-minutes."]}}